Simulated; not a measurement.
{"material": "amorphous La₀.₉Ca₀.₁O₁.₂₄N₀.₁₄ on GaN", "family": "amorphous insulators on GaN and silicon carbide", "design": {"channel": "GaN", "host": "La", "guest": "Ca", "share": 0.1, "nitrogen": 0.1}, "what": "one periodic stack of amorphous La₀.₉Ca₀.₁O₁.₂₄N₀.₁₄ and GaN(0001), with two interfaces", "formula": "Ca4Ga120La36H18N126O58", "method": "Quenched from the melt with the learned potential PET-MAD, and partly relaxed in r²SCAN with the channel's inner planes held. The barriers use this stack's line-up, HSE06 edges for the channel, and dielectric-dependent PBE0 edges for the vibrating glass. The channel is two mirrored halves, whose backs are capped with hydrogen and face each other across a gap.", "check_against_measurements": {"summary": "Barriers for holes were compared with 18 photoemission values from three groups, mostly of simple oxides on GaN. A change of insulator within one group's values was 0.63 eV off, against 1.03 eV for predicting no change, but among the metal oxides alone it was hardly better than predicting no change. Barriers for electrons failed the same check (1.6 eV off, no better than no change), and oxynitrides, the interface's own dipole and the other properties are unchecked.", "properties": {"barrier for holes": {"bar": "missed, with an error in a change of 0.63 eV, where 0.5 was allowed and predicting no change gives 1.03", "least_change_taken_as_resolved": "0.65 eV"}}, "failed": {"barrier for electrons": "an error in a change of 1.63 eV, against a bar of 0.50 and 1.60 for predicting no change"}}, "known_limit": "Against 12 measured cases on GaN and SiC, ten of this method's conduction edges were within about 0.8 eV, as often high as low. MgO's was about 3 eV too low, and that of an oxide of Al and Ti 1.5 eV too high. So a change in the barrier for electrons between insulators was no better than predicting none.", "caveats": ["By our own rule, a cell is partly crystallised if its cations' strongest Bragg peak is over half a perfect crystal's. Glassy ones have 0.15 to 0.4 of it, and some lie between.", "The hybrid's gaps of these glasses can miss those of real films by about 2 eV either way. Silica's is 9.9 eV against a measured 8.9 (Afanas'ev and Stesmans, 2000), and MgO's barriers on GaN are 2.3 eV for holes and 0.1 for electrons, against a measured 1.2 and 2.8 (Supardan and colleagues, 2019)."], "against_photoemission": "This very pair wasn't compared. In the check's La₂O₃ on GaN, the barrier for holes is 0.97 eV below one group's measured value. Nitrogen moves the valence edge, and this design may miss by another amount.", "quench_ps": 13.8, "partly_crystallised": false, "strongest_bragg_peak_of_the_cations": 0.279, "barriers_ev": {"electrons": 0.793, "holes": -0.358}, "r2scan_gap_at_one_k_point_ev": 1.647, "largest_force_left_ev_angstrom": 0.372, "structure_from_learned_potential": {"lattice_angstrom": [[9.567, 5.524, 0.0], [-9.567, 5.524, 0.0], [0.0, 0.0, 49.142]], "sites_fractional": [["Ga", 0.9976, 0.5014, 0.5706], ["Ga", 0.1665, 0.8482, 0.5718], ["Ga", 0.0244, 0.0002, 0.5683], ["Ga", 0.1801, 0.3331, 0.572], ["Ga", 0.3279, 0.666, 0.5775], ["Ga", 0.3126, 0.1435, 0.5674], ["Ga", 0.5026, 0.4979, 0.5736], ["Ga", 0.6706, 0.8341, 0.5699], ["Ga", 0.505, 0.9965, 0.5619], ["Ga", 0.6613, 0.3243, 0.5726], ["Ga", 0.8347, 0.6721, 0.5709], ["Ga", 0.8555, 0.1681, 0.5727], ["N", 0.1673, 0.6744, 0.5605], ["N", 0.3402, 0.9956, 0.5549], ["N", 0.1682, 0.1725, 0.554], ["N", 0.3396, 0.5068, 0.56], ["N", 0.4976, 0.8259, 0.5582], ["N", 0.4909, 0.3214, 0.5599], ["N", 0.665, 0.6637, 0.5582], ["N", 0.8466, 0.999, 0.5586], ["N", 0.6781, 0.1643, 0.5596], ["N", 0.8243, 0.4959, 0.5589], ["N", 0.9977, 0.8257, 0.5551], ["N", 0.011, 0.3383, 0.5587], ["Ga", 0.168, 0.6685, 0.5196], ["Ga", 0.3321, 0.9989, 0.5157], ["Ga", 0.1661, 0.1683, 0.5159], ["Ga", 0.3343, 0.5014, 0.5197], ["Ga", 0.4985, 0.8284, 0.5176], ["Ga", 0.4989, 0.3328, 0.519], ["Ga", 0.6664, 0.6654, 0.5184], ["Ga", 0.8355, 0.0002, 0.5184], ["Ga", 0.6709, 0.1694, 0.5177], ["Ga", 0.8326, 0.5004, 0.5187], ["Ga", 0.9993, 0.8318, 0.5166], ["Ga", 0.0025, 0.3342, 0.5187], ["N", 0.0, 0.5, 0.5051], ["N", 0.1667, 0.8333, 0.5051], ["N", 0.0, 0.0, 0.5051], ["N", 0.1667, 0.3333, 0.5051], ["N", 0.3333, 0.6667, 0.5051], ["N", 0.3333, 0.1667, 0.5051], ["N", 0.5, 0.5, 0.5051], ["N", 0.6667, 0.8333, 0.5051], ["N", 0.5, 0.0, 0.5051], ["N", 0.6667, 0.3333, 0.5051], ["N", 0.8333, 0.6667, 0.5051], ["N", 0.8333, 0.1667, 0.5051], ["Ga", 0.0, 0.5, 0.4653], ["Ga", 0.1667, 0.8333, 0.4653], ["Ga", 0.0, 0.0, 0.4653], ["Ga", 0.1667, 0.3333, 0.4653], ["Ga", 0.3333, 0.6667, 0.4653], ["Ga", 0.3333, 0.1667, 0.4653], ["Ga", 0.5, 0.5, 0.4653], ["Ga", 0.6667, 0.8333, 0.4653], ["Ga", 0.5, 0.0, 0.4653], ["Ga", 0.6667, 0.3333, 0.4653], ["Ga", 0.8333, 0.6667, 0.4653], ["Ga", 0.8333, 0.1667, 0.4653], ["N", 0.1667, 0.6667, 0.4522], ["N", 0.3333, 1.0, 0.4522], ["N", 0.1667, 0.1667, 0.4522], ["N", 0.3333, 0.5, 0.4522], ["N", 0.5, 0.8333, 0.4522], ["N", 0.5, 0.3333, 0.4522], ["N", 0.6667, 0.6667, 0.4522], ["N", 0.8333, 1.0, 0.4522], ["N", 0.6667, 0.1667, 0.4522], ["N", 0.8333, 0.5, 0.4522], ["N", 0.0, 0.8333, 0.4522], ["N", 1.0, 0.3333, 0.4522], ["Ga", 0.1667, 0.6667, 0.4124], ["Ga", 0.3333, 1.0, 0.4124], ["Ga", 0.1667, 0.1667, 0.4124], ["Ga", 0.3333, 0.5, 0.4124], ["Ga", 0.5, 0.8333, 0.4124], ["Ga", 0.5, 0.3333, 0.4124], ["Ga", 0.6667, 0.6667, 0.4124], ["Ga", 0.8333, 1.0, 0.4124], ["Ga", 0.6667, 0.1667, 0.4124], ["Ga", 0.8333, 0.5, 0.4124], ["Ga", 0.0, 0.8333, 0.4124], ["Ga", 1.0, 0.3333, 0.4124], ["N", 0.0, 0.5, 0.3994], ["N", 0.1667, 0.8333, 0.3994], ["N", 0.0, 0.0, 0.3994], ["N", 0.1667, 0.3333, 0.3994], ["N", 0.3333, 0.6667, 0.3994], ["N", 0.3333, 0.1667, 0.3994], ["N", 0.5, 0.5, 0.3994], ["N", 0.6667, 0.8333, 0.3994], ["N", 0.5, 0.0, 0.3994], ["N", 0.6667, 0.3333, 0.3994], ["N", 0.8333, 0.6667, 0.3994], ["N", 0.8333, 0.1667, 0.3994], ["Ga", 0.0, 0.5, 0.3596], ["Ga", 0.1667, 0.8333, 0.3596], ["Ga", 0.0, 0.0, 0.3596], ["Ga", 0.1667, 0.3333, 0.3596], ["Ga", 0.3333, 0.6667, 0.3596], ["Ga", 0.3333, 0.1667, 0.3596], ["Ga", 0.5, 0.5, 0.3596], ["Ga", 0.6667, 0.8333, 0.3596], ["Ga", 0.5, 0.0, 0.3596], ["Ga", 0.6667, 0.3333, 0.3596], ["Ga", 0.8333, 0.6667, 0.3596], ["Ga", 0.8333, 0.1667, 0.3596], ["N", 0.1667, 0.6667, 0.3465], ["N", 0.3333, 1.0, 0.3465], ["N", 0.1667, 0.1667, 0.3465], ["N", 0.3333, 0.5, 0.3465], ["N", 0.5, 0.8333, 0.3465], ["N", 0.5, 0.3333, 0.3465], ["N", 0.6667, 0.6667, 0.3465], ["N", 0.8333, 1.0, 0.3465], ["N", 0.6667, 0.1667, 0.3465], ["N", 0.8333, 0.5, 0.3465], ["N", 0.0, 0.8333, 0.3465], ["N", 1.0, 0.3333, 0.3465], ["H", 0.3333, 1.0, 0.3258], ["H", 0.1667, 0.1667, 0.3258], ["H", 0.3333, 0.5, 0.3258], ["H", 0.5, 0.8333, 0.3258], ["H", 0.6667, 0.6667, 0.3258], ["H", 0.6667, 0.1667, 0.3258], ["H", 0.8333, 0.5, 0.3258], ["H", 0.0, 0.8333, 0.3258], ["H", 1.0, 0.3333, 0.3258], ["Ga", 0.9776, 0.4796, 0.0033], ["Ga", 0.1645, 0.8264, 0.997], ["Ga", 0.0042, 0.0052, 0.9953], ["Ga", 0.1658, 0.3337, 0.0007], ["Ga", 0.3325, 0.6612, 0.9981], ["Ga", 0.344, 0.163, 0.999], ["Ga", 0.5008, 0.4951, 0.9996], ["Ga", 0.6667, 0.829, 0.998], ["Ga", 0.5068, 0.9952, 0.9992], ["Ga", 0.6861, 0.329, 0.0044], ["Ga", 0.8304, 0.6611, 0.0005], ["Ga", 0.8352, 0.1878, 0.0031], ["N", 0.1584, 0.6553, 0.0103], ["N", 0.3338, 0.9907, 0.0114], ["N", 0.1741, 0.1667, 0.0111], ["N", 0.336, 0.4977, 0.0126], ["N", 0.4987, 0.8254, 0.0121], ["N", 0.5108, 0.3315, 0.012], ["N", 0.6659, 0.665, 0.0126], ["N", 0.8342, 0.007, 0.01], ["N", 0.66, 0.1559, 0.0168], ["N", 0.8323, 0.5049, 0.0172], ["N", 0.9998, 0.8347, 0.0106], ["N", 0.007, 0.3334, 0.0169], ["Ga", 0.1662, 0.6658, 0.0519], ["Ga", 0.3336, 0.9986, 0.0519], ["Ga", 0.1672, 0.1661, 0.0518], ["Ga", 0.3337, 0.5001, 0.0525], ["Ga", 0.5002, 0.8323, 0.0522], ["Ga", 0.5009, 0.3333, 0.0526], ["Ga", 0.6665, 0.6666, 0.0526], ["Ga", 0.8338, 0.0005, 0.0515], ["Ga", 0.6651, 0.1644, 0.0551], ["Ga", 0.8335, 0.5015, 0.0554], ["Ga", 0.0006, 0.8342, 0.0515], ["Ga", 0.0015, 0.3333, 0.0551], ["N", 0.0, 0.5, 0.0659], ["N", 0.1667, 0.8333, 0.0659], ["N", 0.0, 0.0, 0.0659], ["N", 0.1667, 0.3333, 0.0659], ["N", 0.3333, 0.6667, 0.0659], ["N", 0.3333, 0.1667, 0.0659], ["N", 0.5, 0.5, 0.0659], ["N", 0.6667, 0.8333, 0.0659], ["N", 0.5, 0.0, 0.0659], ["N", 0.6667, 0.3333, 0.0659], ["N", 0.8333, 0.6667, 0.0659], ["N", 0.8333, 0.1667, 0.0659], ["Ga", 0.0, 0.5, 0.1057], ["Ga", 0.1667, 0.8333, 0.1057], ["Ga", 0.0, 0.0, 0.1057], ["Ga", 0.1667, 0.3333, 0.1057], ["Ga", 0.3333, 0.6667, 0.1057], ["Ga", 0.3333, 0.1667, 0.1057], ["Ga", 0.5, 0.5, 0.1057], ["Ga", 0.6667, 0.8333, 0.1057], ["Ga", 0.5, 0.0, 0.1057], ["Ga", 0.6667, 0.3333, 0.1057], ["Ga", 0.8333, 0.6667, 0.1057], ["Ga", 0.8333, 0.1667, 0.1057], ["N", 0.1667, 0.6667, 0.1187], ["N", 0.3333, 1.0, 0.1187], ["N", 0.1667, 0.1667, 0.1187], ["N", 0.3333, 0.5, 0.1187], ["N", 0.5, 0.8333, 0.1187], ["N", 0.5, 0.3333, 0.1187], ["N", 0.6667, 0.6667, 0.1187], ["N", 0.8333, 1.0, 0.1187], ["N", 0.6667, 0.1667, 0.1187], ["N", 0.8333, 0.5, 0.1187], ["N", 0.0, 0.8333, 0.1187], ["N", 1.0, 0.3333, 0.1187], ["Ga", 0.1667, 0.6667, 0.1586], ["Ga", 0.3333, 1.0, 0.1586], ["Ga", 0.1667, 0.1667, 0.1586], ["Ga", 0.3333, 0.5, 0.1586], ["Ga", 0.5, 0.8333, 0.1586], ["Ga", 0.5, 0.3333, 0.1586], ["Ga", 0.6667, 0.6667, 0.1586], ["Ga", 0.8333, 1.0, 0.1586], ["Ga", 0.6667, 0.1667, 0.1586], ["Ga", 0.8333, 0.5, 0.1586], ["Ga", 0.0, 0.8333, 0.1586], ["Ga", 1.0, 0.3333, 0.1586], ["N", 0.0, 0.5, 0.1716], ["N", 0.1667, 0.8333, 0.1716], ["N", 0.0, 0.0, 0.1716], ["N", 0.1667, 0.3333, 0.1716], ["N", 0.3333, 0.6667, 0.1716], ["N", 0.3333, 0.1667, 0.1716], ["N", 0.5, 0.5, 0.1716], ["N", 0.6667, 0.8333, 0.1716], ["N", 0.5, 0.0, 0.1716], ["N", 0.6667, 0.3333, 0.1716], ["N", 0.8333, 0.6667, 0.1716], ["N", 0.8333, 0.1667, 0.1716], ["Ga", 0.0, 0.5, 0.2114], ["Ga", 0.1667, 0.8333, 0.2114], ["Ga", 0.0, 0.0, 0.2114], ["Ga", 0.1667, 0.3333, 0.2114], ["Ga", 0.3333, 0.6667, 0.2114], ["Ga", 0.3333, 0.1667, 0.2114], ["Ga", 0.5, 0.5, 0.2114], ["Ga", 0.6667, 0.8333, 0.2114], ["Ga", 0.5, 0.0, 0.2114], ["Ga", 0.6667, 0.3333, 0.2114], ["Ga", 0.8333, 0.6667, 0.2114], ["Ga", 0.8333, 0.1667, 0.2114], ["N", 0.1667, 0.6667, 0.2244], ["N", 0.3333, 1.0, 0.2244], ["N", 0.1667, 0.1667, 0.2244], ["N", 0.3333, 0.5, 0.2244], ["N", 0.5, 0.8333, 0.2244], ["N", 0.5, 0.3333, 0.2244], ["N", 0.6667, 0.6667, 0.2244], ["N", 0.8333, 1.0, 0.2244], ["N", 0.6667, 0.1667, 0.2244], ["N", 0.8333, 0.5, 0.2244], ["N", 0.0, 0.8333, 0.2244], ["N", 1.0, 0.3333, 0.2244], ["H", 0.3333, 1.0, 0.2452], ["H", 0.1667, 0.1667, 0.2452], ["H", 0.3333, 0.5, 0.2452], ["H", 0.5, 0.8333, 0.2452], ["H", 0.6667, 0.6667, 0.2452], ["H", 0.6667, 0.1667, 0.2452], ["H", 0.8333, 0.5, 0.2452], ["H", 0.0, 0.8333, 0.2452], ["H", 1.0, 0.3333, 0.2452], ["La", 0.7951, 0.6181, 0.8622], ["O", 0.0155, 0.5548, 0.6584], ["O", 0.7327, 0.8291, 0.7188], ["O", 0.8595, 0.7174, 0.6083], ["O", 0.8928, 0.1508, 0.8345], ["La", 0.6205, 0.8587, 0.754], ["O", 0.2639, 0.0916, 0.9058], ["O", 0.5576, 0.0132, 0.9628], ["O", 0.611, 0.0152, 0.7239], ["O", 0.1554, 0.7449, 0.7796], ["La", 0.1207, 0.6418, 0.8785], ["O", 0.7397, 0.2007, 0.6689], ["O", 0.9403, 0.843, 0.834], ["O", 0.7226, 0.0959, 0.7829], ["La", 0.6552, 0.0762, 0.629], ["O", 0.3465, 0.4586, 0.8116], ["O", 0.2772, 0.0271, 0.7172], ["O", 0.8995, 0.4572, 0.8537], ["La", 0.1126, 0.0009, 0.8677], ["O", 0.7609, 0.5653, 0.6772], ["O", 0.2357, 0.5861, 0.8458], ["O", 0.3089, 0.791, 0.6868], ["La", 0.3841, 0.9833, 0.9326], ["O", 0.8186, 0.6146, 0.9636], ["La", 0.8092, 0.0476, 0.6949], ["O", 0.134, 0.3414, 0.9637], ["La", 0.083, 0.3938, 0.6327], ["La", 0.4712, 0.2909, 0.8843], ["La", 0.0921, 0.907, 0.7983], ["La", 0.449, 0.5736, 0.8549], ["O", 0.4236, 0.0207, 0.6422], ["La", 0.4295, 0.9384, 0.8485], ["O", 0.2444, 0.2435, 0.8548], ["La", 0.3959, 0.2398, 0.6245], ["O", 0.6724, 0.7396, 0.8616], ["La", 0.1191, 0.3375, 0.8346], ["Ca", 0.5343, 0.4348, 0.6957], ["O", 0.9675, 0.4831, 0.607], ["Ca", 0.2763, 0.1814, 0.7487], ["O", 0.705, 0.9289, 0.6563], ["Ca", 0.0955, 0.51, 0.9502], ["O", 0.5622, 0.4395, 0.8467], ["O", 0.8454, 0.1234, 0.9064], ["La", 0.6313, 0.2065, 0.7541], ["O", 0.0, 0.772, 0.8907], ["La", 0.9648, 0.5224, 0.7657], ["N", 0.0069, 0.0193, 0.9563], ["La", 0.8909, 0.7717, 0.7023], ["La", 0.1707, 0.1634, 0.6899], ["O", 0.4017, 0.2453, 0.6688], ["N", 0.1735, 0.0038, 0.5962], ["O", 0.676, 0.8191, 0.9596], ["O", 0.1545, 0.1468, 0.79], ["La", 0.8641, 0.4179, 0.6954], ["La", 0.8002, 0.2901, 0.892], ["La", 0.2169, 0.2192, 0.9402], ["La", 0.807, 0.5169, 0.6315], ["O", 0.6345, 0.2903, 0.6103], ["O", 0.4315, 0.1754, 0.7761], ["Ca", 0.2357, 0.8085, 0.7305], ["La", 0.6471, 0.3894, 0.9466], ["O", 0.6708, 0.8596, 0.6064], ["O", 0.1611, 0.8162, 0.9586], ["O", 0.4486, 0.5707, 0.6777], ["La", 0.9666, 0.8041, 0.9383], ["O", 0.2106, 0.3063, 0.6085], ["O", 0.5986, 0.1701, 0.8539], ["O", 0.709, 0.4708, 0.9019], ["La", 0.2856, 0.5345, 0.7061], ["O", 0.9966, 0.6449, 0.7237], ["N", 0.3166, 0.6657, 0.6166], ["O", 0.1042, 0.3342, 0.6779], ["N", 0.8331, 0.3346, 0.9747], ["O", 0.8346, 0.9129, 0.7815], ["O", 0.6252, 0.3035, 0.7122], ["La", 0.2991, 0.6357, 0.7945], ["N", 0.2594, 0.9924, 0.8347], ["La", 0.2253, 0.7776, 0.6452], ["O", 0.0259, 0.4714, 0.9083], ["La", 0.7607, 0.9112, 0.8249], ["O", 0.3309, 0.3646, 0.7207], ["O", 0.8953, 0.3257, 0.737], ["La", 0.9623, 0.1647, 0.7683], ["O", 0.4133, 0.463, 0.9008], ["O", 0.0557, 0.4035, 0.7929], ["O", 0.3493, 0.8364, 0.8909], ["La", 0.385, 0.2587, 0.8145], ["La", 0.4734, 0.0781, 0.6894], ["O", 0.5032, 0.8051, 0.8175], ["La", 0.52, 0.676, 0.6365], ["O", 0.3689, 0.6919, 0.7482], ["La", 0.8029, 0.0613, 0.948], ["O", 0.3751, 0.1715, 0.9614], ["O", 0.7547, 0.3976, 0.7858], ["O", 0.8848, 0.1651, 0.6104], ["N", 0.9752, 0.9563, 0.6712], ["O", 0.5757, 0.198, 0.9157], ["La", 0.7736, 0.2728, 0.8208], ["O", 0.3283, 0.6524, 0.9599], ["La", 0.4911, 0.6423, 0.9345], ["La", 0.9019, 0.9423, 0.6276], ["O", 0.0241, 0.1071, 0.7282], ["O", 0.5283, 0.4907, 0.6112], ["O", 0.4955, 0.4784, 0.9613]]}, "structure_after_r2scan": {"lattice_angstrom": [[9.567, 5.524, 0.0], [-9.567, 5.524, 0.0], [0.0, 0.0, 49.142]], "sites_fractional": [["Ga", 0.9937, 0.5024, 0.5711], ["Ga", 0.1641, 0.8497, 0.5719], ["Ga", 0.0227, 0.0013, 0.5688], ["Ga", 0.175, 0.3339, 0.5727], ["Ga", 0.3231, 0.6675, 0.5778], ["Ga", 0.3112, 0.1452, 0.5674], ["Ga", 0.4995, 0.4985, 0.5739], ["Ga", 0.6663, 0.833, 0.5701], ["Ga", 0.5026, 0.9965, 0.5618], ["Ga", 0.6567, 0.3241, 0.5728], ["Ga", 0.8326, 0.6736, 0.5709], ["Ga", 0.8487, 0.1684, 0.5734], ["N", 0.1632, 0.6744, 0.5603], ["N", 0.3378, 0.9963, 0.555], ["N", 0.1663, 0.1746, 0.5543], ["N", 0.3358, 0.5068, 0.5604], ["N", 0.4948, 0.826, 0.5578], ["N", 0.4883, 0.3227, 0.5597], ["N", 0.6624, 0.6638, 0.5581], ["N", 0.8438, 0.0001, 0.5592], ["N", 0.6746, 0.1652, 0.5593], ["N", 0.8209, 0.4963, 0.559], ["N", 0.9956, 0.8271, 0.555], ["N", 0.0063, 0.3383, 0.5592], ["Ga", 0.1673, 0.6685, 0.5198], ["Ga", 0.3318, 0.999, 0.5159], ["Ga", 0.1659, 0.1686, 0.5162], ["Ga", 0.3338, 0.5013, 0.5201], ["Ga", 0.4981, 0.8283, 0.5178], ["Ga", 0.4986, 0.3332, 0.5192], ["Ga", 0.666, 0.6654, 0.5186], ["Ga", 0.8356, 0.0005, 0.5189], ["Ga", 0.6709, 0.1697, 0.5179], ["Ga", 0.8319, 0.5004, 0.5189], ["Ga", 0.9991, 0.8319, 0.5168], ["Ga", 0.0021, 0.3342, 0.5192], ["N", 0.0, 0.5, 0.5051], ["N", 0.1667, 0.8333, 0.5051], ["N", 0.0, 0.0, 0.5051], ["N", 0.1667, 0.3333, 0.5051], ["N", 0.3333, 0.6667, 0.5051], ["N", 0.3333, 0.1667, 0.5051], ["N", 0.5, 0.5, 0.5051], ["N", 0.6667, 0.8333, 0.5051], ["N", 0.5, 0.0, 0.5051], ["N", 0.6667, 0.3333, 0.5051], ["N", 0.8333, 0.6667, 0.5051], ["N", 0.8333, 0.1667, 0.5051], ["Ga", 0.0, 0.5, 0.4653], ["Ga", 0.1667, 0.8333, 0.4653], ["Ga", 0.0, 0.0, 0.4653], ["Ga", 0.1667, 0.3333, 0.4653], ["Ga", 0.3333, 0.6667, 0.4653], ["Ga", 0.3333, 0.1667, 0.4653], ["Ga", 0.5, 0.5, 0.4653], ["Ga", 0.6667, 0.8333, 0.4653], ["Ga", 0.5, 0.0, 0.4653], ["Ga", 0.6667, 0.3333, 0.4653], ["Ga", 0.8333, 0.6667, 0.4653], ["Ga", 0.8333, 0.1667, 0.4653], ["N", 0.1667, 0.6667, 0.4522], ["N", 0.3333, 1.0, 0.4522], ["N", 0.1667, 0.1667, 0.4522], ["N", 0.3333, 0.5, 0.4522], ["N", 0.5, 0.8333, 0.4522], ["N", 0.5, 0.3333, 0.4522], ["N", 0.6667, 0.6667, 0.4522], ["N", 0.8333, 1.0, 0.4522], ["N", 0.6667, 0.1667, 0.4522], ["N", 0.8333, 0.5, 0.4522], ["N", 0.0, 0.8333, 0.4522], ["N", 1.0, 0.3333, 0.4522], ["Ga", 0.1667, 0.6667, 0.4124], ["Ga", 0.3333, 1.0, 0.4124], ["Ga", 0.1667, 0.1667, 0.4124], ["Ga", 0.3333, 0.5, 0.4124], ["Ga", 0.5, 0.8333, 0.4124], ["Ga", 0.5, 0.3333, 0.4124], ["Ga", 0.6667, 0.6667, 0.4124], ["Ga", 0.8333, 1.0, 0.4124], ["Ga", 0.6667, 0.1667, 0.4124], ["Ga", 0.8333, 0.5, 0.4124], ["Ga", 0.0, 0.8333, 0.4124], ["Ga", 1.0, 0.3333, 0.4124], ["N", 0.0, 0.5, 0.3994], ["N", 0.1667, 0.8333, 0.3994], ["N", 0.0, 0.0, 0.3994], ["N", 0.1667, 0.3333, 0.3994], ["N", 0.3333, 0.6667, 0.3994], ["N", 0.3333, 0.1667, 0.3994], ["N", 0.5, 0.5, 0.3994], ["N", 0.6667, 0.8333, 0.3994], ["N", 0.5, 0.0, 0.3994], ["N", 0.6667, 0.3333, 0.3994], ["N", 0.8333, 0.6667, 0.3994], ["N", 0.8333, 0.1667, 0.3994], ["Ga", 0.0, 0.5, 0.3596], ["Ga", 0.1667, 0.8333, 0.3596], ["Ga", 0.0, 0.0, 0.3596], ["Ga", 0.1667, 0.3333, 0.3596], ["Ga", 0.3333, 0.6667, 0.3596], ["Ga", 0.3333, 0.1667, 0.3596], ["Ga", 0.5, 0.5, 0.3596], ["Ga", 0.6667, 0.8333, 0.3596], ["Ga", 0.5, 0.0, 0.3596], ["Ga", 0.6667, 0.3333, 0.3596], ["Ga", 0.8333, 0.6667, 0.3596], ["Ga", 0.8333, 0.1667, 0.3596], ["N", 0.1667, 0.6667, 0.3465], ["N", 0.3333, 1.0, 0.3465], ["N", 0.1667, 0.1667, 0.3465], ["N", 0.3333, 0.5, 0.3465], ["N", 0.5, 0.8333, 0.3465], ["N", 0.5, 0.3333, 0.3465], ["N", 0.6667, 0.6667, 0.3465], ["N", 0.8333, 1.0, 0.3465], ["N", 0.6667, 0.1667, 0.3465], ["N", 0.8333, 0.5, 0.3465], ["N", 0.0, 0.8333, 0.3465], ["N", 1.0, 0.3333, 0.3465], ["H", 0.3333, 1.0, 0.3258], ["H", 0.1667, 0.1667, 0.3258], ["H", 0.3333, 0.5, 0.3258], ["H", 0.5, 0.8333, 0.3258], ["H", 0.6667, 0.6667, 0.3258], ["H", 0.6667, 0.1667, 0.3258], ["H", 0.8333, 0.5, 0.3258], ["H", 0.0, 0.8333, 0.3258], ["H", 1.0, 0.3333, 0.3258], ["Ga", 0.9787, 0.4793, 0.002], ["Ga", 0.1666, 0.8287, 0.9964], ["Ga", 0.007, 0.0098, 0.9957], ["Ga", 0.1679, 0.3385, 0.0006], ["Ga", 0.3373, 0.6642, 0.9974], ["Ga", 0.3461, 0.1646, 0.999], ["Ga", 0.5023, 0.4958, 0.9993], ["Ga", 0.6705, 0.8311, 0.9976], ["Ga", 0.5078, 0.9968, 0.9987], ["Ga", 0.6873, 0.3302, 0.0042], ["Ga", 0.833, 0.662, 0.0013], ["Ga", 0.8363, 0.1893, 0.0037], ["N", 0.1609, 0.6566, 0.0096], ["N", 0.3352, 0.992, 0.0114], ["N", 0.1774, 0.1712, 0.0112], ["N", 0.3391, 0.5008, 0.0127], ["N", 0.5025, 0.8283, 0.0119], ["N", 0.5124, 0.3329, 0.0121], ["N", 0.6674, 0.666, 0.0125], ["N", 0.8359, 0.0091, 0.0103], ["N", 0.66, 0.1564, 0.0168], ["N", 0.835, 0.5052, 0.0173], ["N", 0.0022, 0.8371, 0.0107], ["N", 0.0089, 0.3353, 0.017], ["Ga", 0.166, 0.6655, 0.0512], ["Ga", 0.3338, 0.9985, 0.0517], ["Ga", 0.1678, 0.167, 0.0516], ["Ga", 0.334, 0.5006, 0.0523], ["Ga", 0.5005, 0.8327, 0.0518], ["Ga", 0.5013, 0.3335, 0.0524], ["Ga", 0.6664, 0.6667, 0.0523], ["Ga", 0.8338, 0.0007, 0.0514], ["Ga", 0.6649, 0.1644, 0.055], ["Ga", 0.8339, 0.5014, 0.0553], ["Ga", 0.0012, 0.8347, 0.0514], ["Ga", 0.0017, 0.3338, 0.055], ["N", 0.0, 0.5, 0.0659], ["N", 0.1667, 0.8333, 0.0659], ["N", 0.0, 0.0, 0.0659], ["N", 0.1667, 0.3333, 0.0659], ["N", 0.3333, 0.6667, 0.0659], ["N", 0.3333, 0.1667, 0.0659], ["N", 0.5, 0.5, 0.0659], ["N", 0.6667, 0.8333, 0.0659], ["N", 0.5, 0.0, 0.0659], ["N", 0.6667, 0.3333, 0.0659], ["N", 0.8333, 0.6667, 0.0659], ["N", 0.8333, 0.1667, 0.0659], ["Ga", 0.0, 0.5, 0.1057], ["Ga", 0.1667, 0.8333, 0.1057], ["Ga", 0.0, 0.0, 0.1057], ["Ga", 0.1667, 0.3333, 0.1057], ["Ga", 0.3333, 0.6667, 0.1057], ["Ga", 0.3333, 0.1667, 0.1057], ["Ga", 0.5, 0.5, 0.1057], ["Ga", 0.6667, 0.8333, 0.1057], ["Ga", 0.5, 0.0, 0.1057], ["Ga", 0.6667, 0.3333, 0.1057], ["Ga", 0.8333, 0.6667, 0.1057], ["Ga", 0.8333, 0.1667, 0.1057], ["N", 0.1667, 0.6667, 0.1187], ["N", 0.3333, 1.0, 0.1187], ["N", 0.1667, 0.1667, 0.1187], ["N", 0.3333, 0.5, 0.1187], ["N", 0.5, 0.8333, 0.1187], ["N", 0.5, 0.3333, 0.1187], ["N", 0.6667, 0.6667, 0.1187], ["N", 0.8333, 1.0, 0.1187], ["N", 0.6667, 0.1667, 0.1187], ["N", 0.8333, 0.5, 0.1187], ["N", 0.0, 0.8333, 0.1187], ["N", 1.0, 0.3333, 0.1187], ["Ga", 0.1667, 0.6667, 0.1586], ["Ga", 0.3333, 1.0, 0.1586], ["Ga", 0.1667, 0.1667, 0.1586], ["Ga", 0.3333, 0.5, 0.1586], ["Ga", 0.5, 0.8333, 0.1586], ["Ga", 0.5, 0.3333, 0.1586], ["Ga", 0.6667, 0.6667, 0.1586], ["Ga", 0.8333, 1.0, 0.1586], ["Ga", 0.6667, 0.1667, 0.1586], ["Ga", 0.8333, 0.5, 0.1586], ["Ga", 0.0, 0.8333, 0.1586], ["Ga", 1.0, 0.3333, 0.1586], ["N", 0.0, 0.5, 0.1716], ["N", 0.1667, 0.8333, 0.1716], ["N", 0.0, 0.0, 0.1716], ["N", 0.1667, 0.3333, 0.1716], ["N", 0.3333, 0.6667, 0.1716], ["N", 0.3333, 0.1667, 0.1716], ["N", 0.5, 0.5, 0.1716], ["N", 0.6667, 0.8333, 0.1716], ["N", 0.5, 0.0, 0.1716], ["N", 0.6667, 0.3333, 0.1716], ["N", 0.8333, 0.6667, 0.1716], ["N", 0.8333, 0.1667, 0.1716], ["Ga", 0.0, 0.5, 0.2114], ["Ga", 0.1667, 0.8333, 0.2114], ["Ga", 0.0, 0.0, 0.2114], ["Ga", 0.1667, 0.3333, 0.2114], ["Ga", 0.3333, 0.6667, 0.2114], ["Ga", 0.3333, 0.1667, 0.2114], ["Ga", 0.5, 0.5, 0.2114], ["Ga", 0.6667, 0.8333, 0.2114], ["Ga", 0.5, 0.0, 0.2114], ["Ga", 0.6667, 0.3333, 0.2114], ["Ga", 0.8333, 0.6667, 0.2114], ["Ga", 0.8333, 0.1667, 0.2114], ["N", 0.1667, 0.6667, 0.2244], ["N", 0.3333, 1.0, 0.2244], ["N", 0.1667, 0.1667, 0.2244], ["N", 0.3333, 0.5, 0.2244], ["N", 0.5, 0.8333, 0.2244], ["N", 0.5, 0.3333, 0.2244], ["N", 0.6667, 0.6667, 0.2244], ["N", 0.8333, 1.0, 0.2244], ["N", 0.6667, 0.1667, 0.2244], ["N", 0.8333, 0.5, 0.2244], ["N", 0.0, 0.8333, 0.2244], ["N", 1.0, 0.3333, 0.2244], ["H", 0.3333, 1.0, 0.2452], ["H", 0.1667, 0.1667, 0.2452], ["H", 0.3333, 0.5, 0.2452], ["H", 0.5, 0.8333, 0.2452], ["H", 0.6667, 0.6667, 0.2452], ["H", 0.6667, 0.1667, 0.2452], ["H", 0.8333, 0.5, 0.2452], ["H", 0.0, 0.8333, 0.2452], ["H", 1.0, 0.3333, 0.2452], ["La", 0.7875, 0.6672, 0.865], ["O", 0.9885, 0.553, 0.6599], ["O", 0.6897, 0.7989, 0.7174], ["O", 0.856, 0.7201, 0.6081], ["O", 0.873, 0.1974, 0.844], ["La", 0.5759, 0.8216, 0.753], ["O", 0.2847, 0.1228, 0.905], ["O", 0.5566, 0.0181, 0.9623], ["O", 0.5952, 0.0109, 0.7293], ["O", 0.1103, 0.7518, 0.7787], ["La", 0.114, 0.6666, 0.8754], ["O", 0.6961, 0.1831, 0.6709], ["O", 0.9351, 0.8995, 0.8349], ["O", 0.7049, 0.1398, 0.7912], ["La", 0.6288, 0.0702, 0.6298], ["O", 0.3447, 0.4864, 0.8079], ["O", 0.2386, 0.0301, 0.7193], ["O", 0.8826, 0.513, 0.8562], ["La", 0.1194, 0.0209, 0.8689], ["O", 0.7226, 0.5491, 0.6762], ["O", 0.1969, 0.5639, 0.8445], ["O", 0.2796, 0.8072, 0.6874], ["La", 0.3888, 0.9975, 0.9312], ["O", 0.8263, 0.6158, 0.9648], ["La", 0.7684, 0.0301, 0.6957], ["O", 0.1381, 0.3545, 0.964], ["La", 0.0641, 0.392, 0.6341], ["La", 0.4824, 0.3273, 0.8828], ["La", 0.111, 0.944, 0.8011], ["La", 0.4334, 0.6083, 0.8536], ["O", 0.4006, 0.0252, 0.6424], ["La", 0.438, 0.9706, 0.8497], ["O", 0.2679, 0.253, 0.8482], ["La", 0.3774, 0.2347, 0.6258], ["O", 0.6554, 0.784, 0.8624], ["La", 0.1131, 0.3235, 0.8275], ["Ca", 0.4971, 0.43, 0.6966], ["O", 0.9606, 0.4883, 0.6074], ["Ca", 0.229, 0.1843, 0.751], ["O", 0.6668, 0.9149, 0.6566], ["Ca", 0.1133, 0.5316, 0.9479], ["O", 0.5682, 0.4931, 0.8466], ["O", 0.8701, 0.138, 0.9076], ["La", 0.5823, 0.192, 0.7579], ["O", 0.9979, 0.8014, 0.8923], ["La", 0.9122, 0.5313, 0.766], ["N", 0.0124, 0.0295, 0.9571], ["La", 0.8595, 0.7587, 0.7001], ["La", 0.1341, 0.1561, 0.691], ["O", 0.3668, 0.238, 0.6702], ["N", 0.1704, 0.006, 0.5962], ["O", 0.691, 0.8252, 0.9595], ["O", 0.1013, 0.1711, 0.7905], ["La", 0.8236, 0.4027, 0.6964], ["La", 0.8281, 0.2975, 0.8889], ["La", 0.2225, 0.2308, 0.941], ["La", 0.7899, 0.5168, 0.6313], ["O", 0.6231, 0.2871, 0.6101], ["O", 0.3649, 0.1479, 0.78], ["Ca", 0.1948, 0.8059, 0.7313], ["La", 0.659, 0.3985, 0.9454], ["O", 0.6587, 0.855, 0.6064], ["O", 0.1657, 0.8229, 0.9581], ["O", 0.3983, 0.5555, 0.6767], ["La", 0.9615, 0.8099, 0.9396], ["O", 0.1932, 0.3046, 0.6095], ["O", 0.5686, 0.2163, 0.8491], ["O", 0.6832, 0.5236, 0.9065], ["La", 0.2404, 0.5251, 0.707], ["O", 0.9589, 0.6362, 0.7235], ["N", 0.3065, 0.6738, 0.6165], ["O", 0.0575, 0.325, 0.6794], ["N", 0.8327, 0.3326, 0.9753], ["O", 0.7709, 0.9221, 0.7811], ["O", 0.5845, 0.2951, 0.7152], ["La", 0.2557, 0.6521, 0.7965], ["N", 0.2232, 0.9358, 0.8394], ["La", 0.2008, 0.7777, 0.6451], ["O", 0.0167, 0.493, 0.9077], ["La", 0.7497, 0.9517, 0.8264], ["O", 0.2958, 0.3659, 0.7224], ["O", 0.8507, 0.3304, 0.7399], ["La", 0.9091, 0.1723, 0.7662], ["O", 0.393, 0.4854, 0.8981], ["O", 0.0161, 0.4222, 0.7931], ["O", 0.3516, 0.8513, 0.8908], ["La", 0.4331, 0.3318, 0.8114], ["La", 0.4362, 0.0745, 0.6905], ["O", 0.4687, 0.8125, 0.8198], ["La", 0.5014, 0.6726, 0.6376], ["O", 0.3176, 0.6852, 0.7485], ["La", 0.8069, 0.0688, 0.9482], ["O", 0.3755, 0.1718, 0.9615], ["O", 0.6846, 0.4016, 0.7863], ["O", 0.8663, 0.1654, 0.6113], ["N", 0.9508, 0.9495, 0.67], ["O", 0.6055, 0.2243, 0.9119], ["La", 0.7731, 0.3271, 0.8227], ["O", 0.3424, 0.6606, 0.9595], ["La", 0.5041, 0.6422, 0.933], ["La", 0.8854, 0.9448, 0.6269], ["O", 0.9792, 0.1038, 0.7274], ["O", 0.5207, 0.4912, 0.6115], ["O", 0.4927, 0.4736, 0.9613]]}, "definitions": "The barrier for holes is the channel's valence edge less the insulator's, and that for electrons is the insulator's conduction edge less the channel's. By our own rule, the glass's valence edge passes over one filled level for every 20 anions, which in oxides usually puts it 0.2 to 0.7 eV under the highest, and with nitrogen can put it further. Its conduction edge passes over up to as many empty levels that are spread over fewer than ten atoms.", "run_times": ["r²SCAN and HSE06 on the channel's crystal (4 atoms): 11 s on 16 vCPUs (Intel Xeon).", "melt, quench and vibrations of the glass with PET-MAD, 6 runs (93 atoms): 1,504 to 1,628 s each on 4 vCPUs (AMD EPYC).", "r²SCAN relaxation of the glass in the DFT code, 6 runs (93 atoms): 312 to 1,517 s each on 16 vCPUs (Intel Xeon).", "levels of the glass in the DFT code, once with HSE06 and twice with dielectric-dependent PBE0, 6 runs (93 atoms): 301 to 491 s each on 16 vCPUs (AMD EPYC, Intel Xeon).", "melt and quench of the insulator on the channel with PET-MAD, 10 runs (272 atoms): 555 to 3,339 s each on 16 vCPUs (AMD EPYC, Intel Xeon).", "r²SCAN relaxation of the stack in the DFT code, 10 runs (362 atoms): 483 to 1,519 s each on 16 vCPUs (AMD EPYC, Intel Xeon)."]}